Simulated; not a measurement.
{"formula": "AgBi5Te8", "space_group": "F-43m", "property": "band gap", "method": {"name": "HSE06, without phonons or spin–orbit coupling, but for the values that name the coupling", "program": "dft", "known_error": "In our tests on 56 compounds of Tl, Pb or Bi, HSE06 without spin–orbit coupling missed the measured gap by 0.5 eV on average, and was usually too wide."}, "notes": ["The change that spin–orbit coupling makes to the gap is from HSE06 made self-consistent with it.", "The gap with the coupling is the one to compare with measurement.", "In our tests on 16 gaps under 4 eV, HSE06 with the coupling was 0.2 eV narrower than measured on average, and it can be 1 eV narrower in an ionic crystal.", "The remaining notes are on the crystal's structure and ground state.", "The ground state's two gaps alone don't show whether spin–orbit coupling has inverted the bands."], "caution": "Some of these results are doubtful; see the notes after them.", "structure": {"cell": {"a": 12.811}, "sites": [["Ag", "4a", 0, 0, 0], ["Bi", "4c", 0.25, 0.25, 0.25], ["Bi", "16e", 0.6308, 0.6308, 0.6308], ["Te", "16e", 0.3843, 0.3843, 0.3843], ["Te", "16e", 0.8728, 0.8728, 0.8728]], "relaxed_in": "r²SCAN+rVV10", "starting_structure": "a calculated one from the Alexandria database"}, "values": {"band_gap_eV": 1.15, "gap_type": "indirect", "valence_top_at": "W", "conduction_bottom_at": "X", "least_direct_gap_eV": 1.38, "least_direct_gap_at": "X", "band_gap_with_spin_orbit_eV": 0.6, "least_direct_gap_with_spin_orbit_eV": 0.68}, "ground_state": {"method": "r²SCAN+rVV10", "program": "dft", "energy_above_hull_meV_per_atom": 90, "band_gap_eV": 1.0, "band_gap_with_spin_orbit_eV": 0.54, "magnetic_order": "none"}, "notes_on_the_results": {"notes": ["At their nearest, the two edges' k-points lie 0.25 Å⁻¹ apart.", "In so narrow a gap the coupling may have inverted the bands, which this calculation doesn't check."]}, "run_times": {"this_property": ["HSE06 single point with band energies, 2 runs (14 atoms): 38 s (16 k-points, bands at 3 k-points) and 43 s (3×3×3 k-mesh, bands at 4 k-points) on 16 vCPUs (AMD EPYC).", "HSE06+SOC single point with band energies (14 atoms, 3×3×3 k-mesh, bands at 3 k-points): 4.8 min on 32 vCPUs (AMD EPYC).", "Together these used 2.9 vCPU-hours."]}}